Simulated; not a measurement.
{"formula": "SrCl2", "space_group": "Fm-3m", "property": "the optical frequencies, with the atoms that move in each", "method": {"name": "lattice dynamics at Γ, starting from the crystal as relaxed in AM05", "program": "VASP 6.6.1", "run_in": "AM05", "as_run": ["VASP calculated the vibrations at Γ from displacements in AM05, for the relaxed crystal."], "in_general": "The harmonic frequencies at the zone centre of the primitive cell are calculated in the ground state's own method and magnetic order, for a metal or an insulator. They leave out the longitudinal shift, anharmonicity and the rest of the zone, so they can't show that a crystal is stable. Against 15 or more crystals' measurements, r²SCAN's and HSE06's highest frequency was typically 2 or 3% off, more if soft. Our DFT code gives the force constants, or VASP the forces on displaced atoms, from which our own scripts take them. The scripts impose the crystal's symmetry and the acoustic sum rule, and find the modes."}, "notes": ["VASP calculated the vibrations at Γ from displacements in AM05, for the relaxed crystal."], "values": {"lowest_optical_vibration_at_Γ_in_cm⁻¹": 129, "highest_vibration_at_Γ_without_the_longitudinal_shift_in_cm⁻¹": 172}, "structure": {"cell": {"a": 6.97}, "sites": [["Sr", "4a", 0, 0, 0], ["Cl", "8c", 0.25, 0.25, 0.25]], "relaxed_in": "AM05", "starting_structure": "a measured one from the Crystallography Open Database"}, "notes_on_the_results": {"notes": ["Optical vibrations at Γ in cm⁻¹, each with the element that has the largest share of its kinetic energy: 129 (×3, 55% Cl), 172 (×3, 100% Cl). In a polar crystal these are the transverse frequencies.", "Each element's frequency in cm⁻¹, if one of its atoms moved in every primitive cell, all in step, with the other atoms held, as a root mean square over sites and directions: Sr 87 and Cl 140. The root mean square of all the frequencies at Γ, with the three acoustic ones as zero, is 124 cm⁻¹."]}, "run_times": {"this_calculation": ["VASP, AM05 forces in one displaced cell for Γ phonons, 2 runs (3 atoms, 5×5×5 k-mesh): 26 to 31 s each on 16 vCPUs."]}}